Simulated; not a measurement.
{"property": "hyperfine couplings of a paramagnetic defect, as ESR and ENDOR would see them", "host": "wurtzite AlN", "formula": "AlN", "defect": "Hf on a site of Al next to O on a site of N", "symbol": "Hf_Al–O_N", "charge": -1, "spin_S": "1/2", "method": "Every coupling is calculated by DFT, and not measured, in the plane-wave PAW program VASP 6.6.1 (a patched build), with the tensors as in Szász, Hornos, Marsman and Gali (Phys. Rev. B 88, 075202). Each is under its method's name: the screened hybrid HSE06; DD-PBE0, an unscreened hybrid with a share of 1/ε∞ = 0.236 of exact exchange (with ε∞ from r²SCAN in our DFT code); the meta-GGA r²SCAN; or the GGA PBEsol. With less exact exchange a trapped carrier tends to spread further. The cell has 160 sites, on r²SCAN's lattice from our DFT code, with the Γ point alone, a cutoff of 400 eV and the PAW files Al_GW, Hf_sv, N and O. The starting structure and the spin came from an earlier search over sites, shapes and spins, in r²SCAN and HSE06 in our DFT code. HSE06 relaxed it at that spin, aiming at forces under 0.05 eV/Å. Each method was then made self-consistent at that one structure and spin, from HSE06's orbitals. To show the one k-point's error, which is probably smaller in the hybrids, PBEsol was also run on a 2×2×2 Monkhorst–Pack mesh. The contact term includes VASP's perturbative term for the core's polarisation at N and O, which VASP finds with a GGA's potential in every method. It leaves out the frozen core's polarisation at Al and Hf. No quadrupole coupling is given for Hf, as the field gradient there depends too much on the PAW file or on spin–orbit coupling. The calculation is scalar-relativistic, with no spin–orbit coupling, and so has no g shift and no orbital term. It has no vibrations either. Nuclear spins, moments and abundances are from EasySpin's table, after Stone (IAEA INDC(NDS)-0658 and 0650).", "lab_check": "Couplings of a host's own d metal, or of a guest like it, with spin in its d shell are hardly checked, and may be as poor as those of other transition metals. For transition-metal guests' own nuclei, the method missed its check against 28 measured couplings: HSE06's median error in a coupling's size was 39%, with 8 within 30%. DD-PBE0's was 39%, r²SCAN's 51% and PBEsol's 48%. Even the 16 d³ and d⁵ ions of V to Fe, which have little orbital moment, were all too small in size in HSE06, by 30 to 57%. The 5 d⁷ and d⁸ ions of Co, Ni and Cu, whose orbital term is left out, were all too large, by 15 to 216%. For nuclei other than transition-metal guests' own, the method passed its check against 73 measured couplings of 45 centres: HSE06's median error in a coupling's size was 7%, with 65 within 30%. DD-PBE0's was 7%, r²SCAN's 10% and PBEsol's 19%. HSE06's median error in 16 measured quadrupole couplings' sizes was 8%, and 58 of 71 centres had the point group of their source's model. Signs weren't checked, and many of the measured values were read from abstracts or from others' tables. Another 8 measured centres have no finished calculation.", "known_error": "In tests in HSE06 on a few centres, the largest coupling of the atom with the most spin changed by up to 7% in a cell twice as large (5 centres, in SiC, AlN, Si₃N₄ and HfO₂), by up to 3% with a higher cutoff and finer grids (9 centres), and by under 1% when relaxed further (10). In the first two of those tests, weaker couplings changed by up to 11% and 6%. All of those were at the Γ point. For five more centres in smaller cells of InGaZnO₄, In₂O₃ and ZnO, three of them at a mean-value point, the higher cutoff and finer grids changed none by over 4%. In narrower gaps the spin reaches further, and the errors are larger: for Se⁺ in Si, in PBEsol, 512 sites on a mesh changed the nearest Si's coupling by about 20%, and a weaker one by over a factor of two. Each PAW file was tested on a few small radicals or free ions, against all-electron X2C in PySCF in the same functional, with the coupling's operator by our own code. Each isotope below has VASP's error in a for the worst test with s-like spin, and for the worst with pure p or d spin, whose a comes from polarisation alone, where there was such a test. Those errors are percentages of the all-electron HSE06 value, and a positive one lies on the side away from zero. With p or d spin, much of r²SCAN's and PBEsol's difference from HSE06 in a is this error in the core's treatment, so b and the atoms' spins compare the functionals more fairly. The field gradients weren't tested in that way. Quadrupole couplings of B, Zn, Ga, Ge and In may be somewhat off. Searching 61 defects again, with three times the random moves, found a lower state at 7 of their 183 stable charges (4%).", "definitions": "Couplings are for H = S·A·I, with the state's whole spin S, and include the sign of the isotope's magnetic moment. The isotropic part a is the contact term. The axial part b is half of the dipolar principal value of largest size, so an axial tensor has a + 2b along its axis and a − b across it. At g = 2, 28.0 MHz splits a line by 1 mT. Vzz is the electric field gradient's principal value of largest size, and η is |Vxx − Vyy|/|Vzz|. In the methods other than HSE06, b and Vzz are from the principal values whose axes lie nearest to HSE06's. An atom's spin is the net spin, in electrons, of all the space that is nearer to it than to any other atom, so a vacancy's is shared among its neighbours. The parts by angular momentum are those within its PAW sphere, which misses much of a diffuse orbital and can take in some of a neighbour's. Places are in Å from the defect's middle. They and the axes are in the Cartesian frame of the primitive cell below. A small v is a vacancy.", "notes": ["Spin lies in the d shell of Hf. Except in high-spin d⁵ and octahedral d³, the missing orbital term can change its couplings by up to a factor of three, or even their sign.", "The quadrupole coupling of Al may be somewhat too small, through its PAW file."], "structure_in_HSE06": {"in_words": "One O lies between the sites, with 3 Al at 1.78 to 1.94 Å and 1 Hf at 2.08 Å. One Hf lies 0.35 Å from a 4-fold site of Al, with 1 O at 2.08 Å, 4 N at 2.09 to 2.84 Å and 1 Al at 2.70 Å. A 4-fold site of N is empty, 1.10 Å from the O and 1.64 Å from the Hf. Those two atoms are 2.08 Å apart.", "atoms_as_element_x_y_z_spin": ["O 0.66 0.38 0.60 0.02", "Hf -1.03 -0.59 -0.15 0.41", "Al 2.02 -0.73 0.26 0.03", "Al 0.38 2.11 0.26 0.03", "Al 0.33 0.19 -2.36 0.11", "Al 0.44 0.25 2.52 0.00", "N -2.88 0.29 -0.50 0.04", "N -1.19 -2.64 -0.50 0.04", "N -1.18 -0.68 2.08 0.01", "N 0.36 2.17 2.18 0.00", "N 2.06 -0.77 2.18 0.00"]}, "spin_on_all_atoms_by_element": {"HSE06": {"Al": 0.32, "Hf": 0.41, "N": 0.25, "O": 0.02}, "DD-PBE0": {"Al": 0.32, "Hf": 0.41, "N": 0.25, "O": 0.02}, "r²SCAN": {"Al": 0.31, "Hf": 0.4, "N": 0.27, "O": 0.02}, "PBEsol": {"Al": 0.34, "Hf": 0.37, "N": 0.26, "O": 0.02}, "PBEsol on the mesh": {"Al": 0.35, "Hf": 0.37, "N": 0.26, "O": 0.02}}, "isotopes": {"¹⁷⁷Hf": {"I": "7/2", "γ/2π_MHz/T": 1.728, "Q_barn": 3.37, "natural_abundance_percent": 18.6, "tests_on_radicals": {"with pure d spin": "none", "with s-like spin": {"all_electron_a_in_HSE06_MHz": 511, "VASP's_error_percent": {"HSE06": 10, "r²SCAN": 10, "PBEsol": 12}}, "VASP's_error_in_b_in_HSE06_percent": -7}}, "¹⁷O": {"I": "5/2", "γ/2π_MHz/T": -5.774, "Q_barn": -0.0256, "natural_abundance_percent": 0.038, "tests_on_radicals": {"with s-like spin": {"all_electron_a_in_HSE06_MHz": -275, "VASP's_error_percent": {"HSE06": 3, "r²SCAN": 15, "PBEsol": 6}}, "with pure p spin": {"all_electron_a_in_HSE06_MHz": -58.8, "VASP's_error_percent": {"HSE06": 5, "r²SCAN": 69, "PBEsol": 19}}, "VASP's_error_in_b_in_HSE06_percent": 2}}, "²⁷Al": {"I": "5/2", "γ/2π_MHz/T": 11.103, "Q_barn": 0.1466, "natural_abundance_percent": 100.0, "tests_on_radicals": {"with s-like spin": {"all_electron_a_in_HSE06_MHz": 640, "VASP's_error_percent": {"HSE06": -1, "r²SCAN": -5, "PBEsol": 0}}, "with pure p spin": {"all_electron_a_in_HSE06_MHz": -118, "VASP's_error_percent": {"HSE06": 4, "r²SCAN": 11, "PBEsol": -4}}, "VASP's_error_in_b_in_HSE06_percent": 0}}, "¹⁴N": {"I": "1", "γ/2π_MHz/T": 3.078, "Q_barn": 0.02044, "natural_abundance_percent": 99.632, "tests_on_radicals": {"with s-like spin": {"all_electron_a_in_HSE06_MHz": 127, "VASP's_error_percent": {"HSE06": 2, "r²SCAN": 13, "PBEsol": 5}}, "with pure p spin": {"all_electron_a_in_HSE06_MHz": 26.2, "VASP's_error_percent": {"HSE06": 6, "r²SCAN": 67, "PBEsol": 22}}, "VASP's_error_in_b_in_HSE06_percent": 3}}}, "about_the_shells": "No symmetry was imposed on the runs. The approximate point group has those of the crystal's operations that keep the nearby atoms within 0.07 Å (0.2 Å in a flexible network, if its bonds match), and the main spins and their couplings within 15%, in HSE06 or on a mesh if one was run. Spins and tensors are averaged over it, since the supercell and its k-point often have less symmetry than the defect. Where they split like nuclei by more than that, the group found is too low. A shell is the nuclei of one element that lie about as far from the defect's middle and whose principal values match within about 5% of the largest, by symmetry or by chance. Its values are their mean, and its place, neighbours and axis are those of one of them. Only the defect's own atoms, those with the most spin and the most strongly coupled are given, and none that lies nearly as close to the defect's image in the next cell. The values are for one frozen structure, whose spin can be gathered on fewer atoms than ESR finds. A real centre that hops or tunnels between like distortions shows their average, and one on another of the host's sites may differ.", "approximate_point_group": "Cs", "shells": [{"nucleus": "¹⁷⁷Hf", "count": 1, "role": "the defect's own and the one with the most spin in HSE06", "place_Å": "-1.03 -0.59 -0.15", "neighbours": "1 O at 2.08 Å and 4 N at 2.09 to 2.84 Å", "spin_on_each_atom": {"HSE06": 0.409, "DD-PBE0": 0.405, "r²SCAN": 0.402, "PBEsol": 0.373, "PBEsol on the mesh": 0.366}, "spin_in_its_sphere_in_HSE06": {"s": 0.002, "p": 0.007, "d": 0.289}, "isotropic_a_MHz": {"HSE06": 11.0, "DD-PBE0": 10.3, "r²SCAN": 25.2}, "axial_b_MHz": {"HSE06": -11.8, "DD-PBE0": -12.0, "r²SCAN": -10.3, "PBEsol": -11.4, "PBEsol on the mesh": -11.0}, "principal_values_in_HSE06_MHz": [31.1, 14.6, -12.6], "axis_of_b_in_HSE06": "0.67 0.39 0.63"}, {"nucleus": "¹⁷O", "count": 1, "role": "the defect's own", "place_Å": "0.66 0.38 0.60", "from_the_nearest_atom_with_the_most_spin_Å": 2.08, "neighbours": "3 Al at 1.78 to 1.94 Å and 1 Hf at 2.08 Å", "spin_on_each_atom": {"HSE06": 0.021, "DD-PBE0": 0.021, "r²SCAN": 0.018, "PBEsol": 0.022, "PBEsol on the mesh": 0.021}, "spin_in_its_sphere_in_HSE06": {"p": 0.007}, "isotropic_a_MHz": {"HSE06": 3.96, "DD-PBE0": 3.76, "r²SCAN": 2.84, "PBEsol": 3.33, "PBEsol on the mesh": 2.8}, "core's_part_of_a_in_HSE06_MHz": 1.41, "axial_b_MHz": {"HSE06": -3.42, "DD-PBE0": -3.43, "r²SCAN": -3.53, "PBEsol": -2.88, "PBEsol on the mesh": -2.96}, "principal_values_in_HSE06_MHz": [8.67, 6.11, -2.88], "axis_of_b_in_HSE06": "-0.50 0.87 0.00", "quadrupole_coupling_eQVzz/h_MHz": {"HSE06": 2.63, "DD-PBE0": 2.63, "r²SCAN": 2.56, "PBEsol": 2.44, "PBEsol on the mesh": 2.54}, "η_in_HSE06": 0.79}, {"nucleus": "²⁷Al", "count": 1, "place_Å": "0.33 0.19 -2.36", "from_the_nearest_atom_with_the_most_spin_Å": 2.7, "neighbours": "3 N at 1.94 to 1.96 Å", "spin_on_each_atom": {"HSE06": 0.11, "DD-PBE0": 0.111, "r²SCAN": 0.1, "PBEsol": 0.118, "PBEsol on the mesh": 0.115}, "spin_in_its_sphere_in_HSE06": {"s": -0.01, "p": 0.005, "d": 0.014}, "isotropic_a_MHz": {"HSE06": -94.7, "DD-PBE0": -92.6, "r²SCAN": -128, "PBEsol": -51.2, "PBEsol on the mesh": -53.8}, "axial_b_MHz": {"HSE06": -6.37, "DD-PBE0": -6.29, "r²SCAN": -7.75, "PBEsol": -4.78, "PBEsol on the mesh": -4.89}, "principal_values_in_HSE06_MHz": [-107, -94.2, -82.4], "quadrupole_coupling_eQVzz/h_MHz": {"HSE06": -10.9, "DD-PBE0": -10.9, "r²SCAN": -10.4, "PBEsol": -9.37, "PBEsol on the mesh": -10.1}, "η_in_HSE06": 0.37}, {"nucleus": "²⁷Al", "count": 2, "place_Å": "-4.33 -0.68 0.15", "from_the_nearest_atom_with_the_most_spin_Å": 3.32, "neighbours": "4 N at 1.86 to 1.90 Å", "spin_on_each_atom": {"HSE06": 0.007, "DD-PBE0": 0.007, "r²SCAN": 0.007, "PBEsol": 0.007, "PBEsol on the mesh": 0.008}, "spin_in_its_sphere_in_HSE06": {"s": 0.003, "p": 0.003, "d": 0.001}, "isotropic_a_MHz": {"HSE06": 27.2, "DD-PBE0": 27.4, "r²SCAN": 28.3, "PBEsol": 28.7, "PBEsol on the mesh": 27.2}, "axial_b_MHz": {"HSE06": 1.55, "DD-PBE0": 1.55, "r²SCAN": 1.57, "PBEsol": 1.51, "PBEsol on the mesh": 1.49}, "principal_values_in_HSE06_MHz": [30.3, 25.8, 25.5], "axis_of_b_in_HSE06": "0.86 0.49 -0.12", "quadrupole_coupling_eQVzz/h_MHz": {"HSE06": -1.87, "DD-PBE0": -1.87, "r²SCAN": -1.81, "PBEsol": -1.76, "PBEsol on the mesh": -1.76}, "η_in_HSE06": 0.97}, {"nucleus": "²⁷Al", "count": 2, "place_Å": "3.49 -3.40 0.16", "from_the_nearest_atom_with_the_most_spin_Å": 5.32, "neighbours": "4 N at 1.88 to 1.89 Å", "spin_on_each_atom": {"HSE06": 0.006, "DD-PBE0": 0.006, "r²SCAN": 0.007, "PBEsol": 0.006, "PBEsol on the mesh": 0.007}, "spin_in_its_sphere_in_HSE06": {"s": 0.002, "p": 0.003}, "isotropic_a_MHz": {"HSE06": 19.2, "DD-PBE0": 19.4, "r²SCAN": 21.7, "PBEsol": 19.9, "PBEsol on the mesh": 22.1}, "axial_b_MHz": {"HSE06": 1.25, "DD-PBE0": 1.26, "r²SCAN": 1.36, "PBEsol": 1.23, "PBEsol on the mesh": 1.19}, "principal_values_in_HSE06_MHz": [21.7, 18.0, 17.9], "axis_of_b_in_HSE06": "0.87 -0.39 0.29", "quadrupole_coupling_eQVzz/h_MHz": {"HSE06": 1.7, "DD-PBE0": 1.7, "r²SCAN": 1.67, "PBEsol": 1.64, "PBEsol on the mesh": 1.6}, "η_in_HSE06": 0.24}, {"nucleus": "¹⁴N", "count": 2, "place_Å": "-1.19 2.92 -0.40", "from_the_nearest_atom_with_the_most_spin_Å": 3.53, "neighbours": "4 Al at 1.88 to 1.92 Å", "spin_on_each_atom": {"HSE06": 0.036, "DD-PBE0": 0.036, "r²SCAN": 0.039, "PBEsol": 0.033, "PBEsol on the mesh": 0.033}, "spin_in_its_sphere_in_HSE06": {"s": 0.005, "p": 0.013}, "isotropic_a_MHz": {"HSE06": 14.3, "DD-PBE0": 14.4, "r²SCAN": 16.1, "PBEsol": 13.6, "PBEsol on the mesh": 13.4}, "core's_part_of_a_in_HSE06_MHz": -0.71, "axial_b_MHz": {"HSE06": 1.04, "DD-PBE0": 1.05, "r²SCAN": 1.17, "PBEsol": 0.96, "PBEsol on the mesh": 0.91}, "principal_values_in_HSE06_MHz": [16.4, 13.3, 13.2], "axis_of_b_in_HSE06": "-0.28 0.93 0.25", "quadrupole_coupling_eQVzz/h_MHz": {"HSE06": 0.21, "DD-PBE0": 0.21, "r²SCAN": 0.21, "PBEsol": 0.21, "PBEsol on the mesh": 0.21}, "η_in_HSE06": 0.32}, {"nucleus": "¹⁴N", "count": 2, "place_Å": "0.39 2.02 -3.00", "from_the_nearest_atom_with_the_most_spin_Å": 4.12, "neighbours": "4 Al at 1.87 to 1.94 Å", "spin_on_each_atom": {"HSE06": 0.015, "DD-PBE0": 0.016, "r²SCAN": 0.017, "PBEsol": 0.018, "PBEsol on the mesh": 0.017}, "spin_in_its_sphere_in_HSE06": {"s": 0.002, "p": 0.008}, "isotropic_a_MHz": {"HSE06": 6.07, "DD-PBE0": 6.21, "r²SCAN": 6.82, "PBEsol": 6.74, "PBEsol on the mesh": 6.7}, "core's_part_of_a_in_HSE06_MHz": -0.51, "axial_b_MHz": {"HSE06": 0.8, "DD-PBE0": 0.81, "r²SCAN": 0.9, "PBEsol": 0.82, "PBEsol on the mesh": 0.79}, "principal_values_in_HSE06_MHz": [7.67, 5.38, 5.17], "axis_of_b_in_HSE06": "-0.47 -0.49 0.74", "quadrupole_coupling_eQVzz/h_MHz": {"HSE06": -0.27, "DD-PBE0": -0.27, "r²SCAN": -0.24, "PBEsol": -0.23, "PBEsol on the mesh": -0.27}, "η_in_HSE06": 0.55}, {"nucleus": "¹⁴N", "count": 2, "place_Å": "-2.88 0.29 -0.50", "from_the_nearest_atom_with_the_most_spin_Å": 2.09, "neighbours": "3 Al at 1.86 to 1.89 Å and 1 Hf at 2.09 Å", "spin_on_each_atom": {"HSE06": 0.042, "DD-PBE0": 0.042, "r²SCAN": 0.044, "PBEsol": 0.042, "PBEsol on the mesh": 0.042}, "spin_in_its_sphere_in_HSE06": {"p": 0.01}, "isotropic_a_MHz": {"HSE06": 0.71, "DD-PBE0": 0.74, "r²SCAN": 3.18, "PBEsol": 0.26, "PBEsol on the mesh": 0.37}, "core's_part_of_a_in_HSE06_MHz": -0.82, "axial_b_MHz": {"HSE06": 1.34, "DD-PBE0": 1.34, "r²SCAN": 1.3, "PBEsol": 1.3, "PBEsol on the mesh": 1.28}, "principal_values_in_HSE06_MHz": [3.39, -0.67, -0.6], "axis_of_b_in_HSE06": "-0.27 -0.47 0.84", "quadrupole_coupling_eQVzz/h_MHz": {"HSE06": -0.83, "DD-PBE0": -0.83, "r²SCAN": -0.8, "PBEsol": -0.77, "PBEsol on the mesh": -0.8}, "η_in_HSE06": 0.53}], "agreement_between_methods": {"about": "Each is against HSE06. The overlap is 1 − Σ|s − s′|/Σ(|s| + |s′|) over all atoms, and is 1 where their spins are the same. The counts and the mean are over the shells above that have a principal value of 5 MHz or more in HSE06, and the mean is of the changes' sizes, in the principal value whose axis lies nearest to that of HSE06's largest. DD-PBE0 has nearly HSE06's share of exact exchange in this host, so their agreement is little test.", "DD-PBE0": {"overlap_of_the_atoms'_spins": 1.0, "shells_with_the_same_sign_of_a": "7 of 7", "same_strongest_shell": true, "mean_change_in_the_largest_principal_value_percent": 1}, "r²SCAN": {"overlap_of_the_atoms'_spins": 0.97, "shells_with_the_same_sign_of_a": "7 of 7", "same_strongest_shell": true, "mean_change_in_the_largest_principal_value_percent": 17}, "PBEsol": {"overlap_of_the_atoms'_spins": 0.96, "shells_with_the_same_sign_of_a": "7 of 7", "same_strongest_shell": true, "mean_change_in_the_largest_principal_value_percent": 14}}, "host_crystal": {"space_group": "P6_3mc", "primitive_cell_Å": ["3.1071 0.0000 0.0000", "-1.5536 2.6908 0.0000", "0.0000 0.0000 4.9789"], "supercell_matrix": [[-4, 0, 0], [1, -2, 2], [2, 5, 0]], "nearest_image_Å": 12.4}, "run_times": ["a rough start in PBEsol or PBEsol+U, an HSE06 relaxation, and the couplings in HSE06 and then in the three other methods, and in PBEsol on a mesh, in VASP (160 atoms): 3,481 s on 16 vCPUs (Intel Xeon)."]}